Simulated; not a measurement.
{"material": "amorphous SiO₂/largely crystalline HfO₂ with an oxide layer of 75% Pm and 25% Sn", "family": "dipole layers between amorphous silica and largely crystalline hafnia", "design": {"dopant": "Sn", "codopant": "Pm", "share": 75}, "added_cations_1e14_per_cm2": {"Pm": 5.44, "Sn": 1.81}, "method": "Learned potentials made this structure. NEP89 quenched the two films, and PET-MAD relaxed them, and then, with every mass set to 25 u, melted the middle of the stack at 5000 K, held it at 3200 K for 4.5 ps, cooled it to 1400 K in 9 ps and then to 100 K, and relaxed it. r²SCAN in our DFT code at 500 eV (PAW, Γ point, dipole correction) then relaxed it for up to 12 steps, towards 0.12 eV/Å. Atoms tagged 0 stayed where the potentials put them, and those tagged 2 moved as one body. The undoped stacks' and crystalline oxides' values were calculated beforehand in our DFT code, with the same PAW files. A threshold shift is the vacuum step of a blank, which is the same stack with a layer of HfO₂, less this stack's. The learned potential is poor for open 4f shells, so it melted La in place of Pm, and only the DFT relaxation tells the two apart. There Pm is trivalent, with its 4f electrons held in the core, so their levels are left out of the gap.", "check_against_measurements": "This method missed its check: for six elements, differences between mean shifts were 0.32 V off, where 0.25 was allowed and predicting no change gives 0.44. That supports a large change's direction, and not its size. The other quantities are unchecked. No measured shift was compared for Pm. No measured shift was compared for Sn.", "limits": "There is no silicon channel, gate metal or fixed charge, and the layer was put at the interface by hand. The potentials have no explicit long-range electrostatics. PET-MAD's energies favour large dipoles more than r²SCAN's do, so it probably exaggerates differences between layers. The slab's free faces can set its gap. The melt's height is fixed by an assumed volume for each oxide, which the added thickness mostly repeats.", "note": "This is one small glass. Its step scatters from glass to glass by 0.6 to 1.2 V, depending on the layer, so only the mean of many is a prediction. A state's shares are as our DFT code divides it among the atoms, and another division would give other shares.", "caution": "Some of these results are doubtful; see the notes after them.", "zero_of_the_shifts": "The blank only adds HfO₂ to HfO₂, which should shift nothing, yet its vacuum step lies 0.26 ± 0.05 V from that of the stack with no layer, for an unknown cause. So the zero of these shifts is unsure by about that much, and those from the blank were mostly more negative than the measured ones.", "threshold_shift_of_all_cells_V": {"mean": -0.425, "standard_error": 0.08, "cells": 123, "mean_from_the_stack_with_no_layer": -0.168}, "r2SCAN": {"vacuum_step_hafnia_less_silica_eV": -0.692, "slab_gap_eV": 3.722, "highest_filled_state_shares": {"O": 0.96, "Si": 0.0, "Hf": 0.04, "Pm": 0.0, "Sn": 0.0}, "lowest_empty_state_shares": {"O": 0.59, "Si": 0.07, "Hf": 0.02, "Pm": 0.02, "Sn": 0.31}, "threshold_shift_V": -0.808, "largest_force_left_eV_per_angstrom": 0.091, "dopants": {"Pm": {"effective_coordination_number": 5.51, "oxygen_bond_angstrom": 2.369, "share_of_its_oxygens_on_Si": 0.59, "share_of_its_oxygens_on_Hf": 0.52}, "Sn": {"effective_coordination_number": 4.75, "oxygen_bond_angstrom": 2.01, "share_of_its_oxygens_on_Si": 0.5, "share_of_its_oxygens_on_Hf": 0.4}}, "Si_O_Si_bridges": 39, "oxygens_on_one_Si": 18, "O_O_bonds": 0}, "structure_from_the_learned_potentials": {"cell_angstrom": [10.5, 10.5, 29.0], "elements": "O Si O O O O Si O O O Si O O O Si O O Si O Si O Si O O O Si O Si Si O Si Si O O O O Si O O O O O Si O O O O O Si Si Si Si O O O O O O O O Si O O Si Si Si O O Si O Si O O Hf O Hf Hf Hf Hf O Hf O Hf Hf O O Hf O Hf O Hf O Hf O O Hf O O O Hf O Hf O O O O O O O O O O Hf O O O O O O O O O O O Hf Hf Hf O Hf O O Hf O O O O Hf O Hf O Hf O O O O O Pm O Pm O O O Sn Pm Sn O Pm O O O O O O Pm Pm", "tags": "010100001001101001000101011101000010001111011110110101011011111010010011112211221221121212112222111112212221122121222111122212211112121112222121111111111111111111111", "positions_angstrom": [[2.121, 7.28, 5.006], [6.434, 8.618, 9.746], [10.264, 1.556, 7.742], [9.794, 9.86, 11.769], [2.691, 8.242, 7.496], [8.355, 8.876, 6.561], [4.831, 10.38, 5.89], [0.05, 10.174, 5.781], [7.466, 0.569, 12.408], [6.27, 8.581, 8.129], [0.687, 0.964, 6.518], [3.324, 0.868, 14.469], [1.34, 2.441, 9.717], [10.127, 7.461, 5.378], [2.48, 0.061, 13.378], [0.096, 8.623, 7.793], [5.405, 4.219, 6.156], [4.424, 5.539, 9.691], [1.073, 3.748, 7.346], [0.381, 2.865, 8.501], [3.674, 9.359, 5.312], [8.608, 3.532, 10.516], [3.021, 3.514, 5.483], [6.654, 7.115, 10.325], [0.8, 4.905, 5.023], [6.666, 1.913, 11.948], [0.015, 3.576, 14.31], [4.329, 0.174, 10.928], [0.868, 6.426, 5.59], [6.741, 2.868, 13.253], [1.425, 3.586, 5.771], [3.498, 0.993, 8.113], [4.831, 1.484, 5.416], [4.603, 10.494, 7.483], [5.224, 9.465, 10.388], [6.742, 6.724, 6.399], [9.913, 8.779, 6.331], [4.023, 2.496, 7.715], [3.42, 0.73, 9.696], [2.292, 5.122, 14.447], [7.734, 9.385, 10.334], [8.043, 5.008, 11.002], [6.857, 8.356, 6.643], [10.386, 5.926, 13.373], [9.843, 1.915, 18.698], [2.348, 6.896, 12.117], [2.846, 5.112, 9.882], [1.055, 6.288, 7.209], [2.492, 4.671, 16.074], [6.616, 5.798, 11.248], [1.317, 7.613, 8.099], [7.828, 8.41, 14.658], [0.813, 2.128, 5.368], [5.172, 1.422, 11.528], [2.126, 0.716, 7.26], [7.678, 6.869, 15.151], [1.32, 1.03, 12.761], [6.137, 9.443, 5.647], [9.529, 3.594, 9.179], [1.363, 7.362, 9.706], [2.545, 6.629, 10.561], [9.525, 3.041, 11.762], [1.032, 5.156, 16.585], [5.452, 5.758, 6.77], [8.22, 9.752, 11.845], [3.242, 7.932, 5.978], [4.287, 6.706, 6.163], [5.367, 4.841, 10.794], [4.372, 2.923, 6.172], [5.309, 5.519, 8.376], [0.934, 4.706, 13.601], [6.379, 6.04, 12.813], [7.832, 4.608, 20.346], [10.384, 9.209, 16.675], [2.651, 3.369, 21.972], [4.401, 4.783, 22.458], [4.344, 5.878, 18.462], [9.459, 3.424, 19.926], [4.401, 10.03, 22.472], [6.156, 5.895, 22.178], [6.212, 3.353, 19.84], [9.65, 3.366, 21.976], [0.901, 4.781, 22.458], [2.721, 8.503, 19.783], [3.418, 9.546, 18.016], [2.651, 0.643, 22.176], [9.765, 8.427, 19.844], [4.4, 8.657, 23.944], [2.77, 1.112, 16.388], [7.897, 3.408, 23.931], [4.621, 0.661, 18.833], [4.382, 9.821, 20.361], [9.652, 2.115, 23.56], [2.65, 8.617, 21.988], [4.398, 3.411, 23.929], [0.902, 10.029, 22.472], [0.944, 0.373, 16.433], [7.864, 8.569, 12.994], [7.845, 2.106, 20.194], [0.964, 5.788, 18.579], [4.544, 7.288, 19.991], [7.903, 4.781, 22.462], [0.901, 6.215, 23.989], [6.007, 4.665, 18.258], [4.402, 0.972, 23.988], [6.148, 3.371, 21.974], [6.149, 8.618, 21.988], [0.712, 7.04, 20.156], [6.261, 1.918, 18.274], [0.902, 0.971, 23.99], [0.904, 3.41, 23.929], [4.763, 0.595, 16.618], [2.652, 7.362, 23.568], [4.368, 4.6, 20.275], [7.907, 6.215, 23.992], [9.651, 0.638, 22.181], [6.153, 0.644, 22.178], [7.981, 7.337, 19.486], [2.603, 7.047, 18.36], [8.364, 1.171, 16.627], [0.986, 9.621, 20.218], [9.652, 5.893, 22.174], [9.649, 8.615, 21.987], [4.401, 6.216, 23.988], [8.055, 0.767, 18.685], [7.9, 10.029, 22.474], [6.152, 2.119, 23.559], [6.8, 9.412, 15.422], [2.852, 3.206, 19.869], [7.936, 9.807, 20.351], [2.703, 4.511, 18.372], [2.652, 2.12, 23.558], [10.415, 7.492, 17.718], [2.65, 5.895, 22.173], [3.917, 5.429, 16.297], [9.32, 9.692, 18.211], [6.302, 8.361, 19.839], [7.902, 0.97, 23.994], [9.653, 7.361, 23.568], [0.902, 8.656, 23.944], [6.153, 7.364, 23.569], [6.266, 9.814, 18.372], [7.897, 8.655, 23.945], [7.981, 3.902, 15.884], [5.739, 7.344, 17.717], [9.399, 8.828, 15.017], [8.269, 4.788, 13.796], [2.858, 1.708, 18.427], [4.175, 6.578, 13.878], [9.657, 4.666, 18.308], [4.559, 2.098, 20.251], [0.936, 4.202, 20.236], [5.174, 9.014, 16.671], [10.126, 2.85, 16.521], [0.902, 2.481, 11.616], [4.232, 8.206, 15.173], [6.58, 1.9, 15.644], [2.432, 3.03, 16.056], [4.057, 7.1, 10.116], [1.633, 4.156, 12.239], [7.324, 2.539, 10.564], [3.386, 10.071, 12.095], [1.756, 9.269, 14.02], [0.317, 8.152, 12.771], [7.795, 5.936, 17.46]]}, "structure_after_r2SCAN": {"cell_angstrom": [10.5, 10.5, 29.0], "elements": "O Si O O O O Si O O O Si O O O Si O O Si O Si O Si O O O Si O Si Si O Si Si O O O O Si O O O O O Si O O O O O Si Si Si Si O O O O O O O O Si O O Si Si Si O O Si O Si O O Hf O Hf Hf Hf Hf O Hf O Hf Hf O O Hf O Hf O Hf O Hf O O Hf O O O Hf O Hf O O O O O O O O O O Hf O O O O O O O O O O O Hf Hf Hf O Hf O O Hf O O O O Hf O Hf O Hf O O O O O Pm O Pm O O O Sn Pm Sn O Pm O O O O O O Pm Pm", "tags": "010100001001101001000101011101000010001111011110110101011011111010010011112211221221121212112222111112212221122121222111122212211112121112222121111111111111111111111", "positions_angstrom": [[2.121, 7.28, 5.006], [6.599, 8.714, 9.711], [10.264, 1.556, 7.742], [10.173, 10.087, 11.408], [2.691, 8.242, 7.496], [8.355, 8.876, 6.561], [4.831, 10.38, 5.89], [0.05, 10.174, 5.781], [7.754, 0.619, 12.15], [6.27, 8.581, 8.129], [0.687, 0.964, 6.518], [3.796, 1.059, 14.256], [1.333, 2.422, 9.715], [10.127, 7.461, 5.378], [2.763, 0.25, 13.383], [0.096, 8.623, 7.793], [5.405, 4.219, 6.156], [4.538, 5.695, 9.726], [1.073, 3.748, 7.346], [0.381, 2.865, 8.501], [3.674, 9.359, 5.312], [8.706, 3.616, 10.487], [3.021, 3.514, 5.483], [6.803, 7.225, 10.323], [0.8, 4.905, 5.023], [6.87, 1.963, 11.894], [0.482, 3.896, 13.99], [4.488, 0.254, 10.932], [0.868, 6.426, 5.59], [7.079, 2.933, 13.173], [1.425, 3.586, 5.771], [3.498, 0.993, 8.113], [4.831, 1.484, 5.416], [4.603, 10.494, 7.483], [5.466, 9.582, 10.448], [6.742, 6.724, 6.399], [9.913, 8.779, 6.331], [4.023, 2.496, 7.715], [3.54, 0.763, 9.705], [2.828, 5.341, 14.0], [7.992, 9.443, 10.095], [8.187, 5.11, 10.968], [6.857, 8.356, 6.643], [10.77, 6.267, 13.142], [10.704, 2.335, 18.33], [2.576, 7.178, 12.064], [2.966, 5.299, 9.849], [1.055, 6.288, 7.209], [3.151, 4.988, 15.64], [6.794, 5.925, 11.259], [1.317, 7.613, 8.099], [8.427, 8.644, 14.378], [0.813, 2.128, 5.368], [5.338, 1.486, 11.559], [2.126, 0.716, 7.26], [8.362, 7.111, 14.902], [1.562, 1.209, 12.812], [6.137, 9.443, 5.647], [9.575, 3.673, 9.129], [1.414, 7.448, 9.712], [2.678, 6.81, 10.518], [9.635, 3.162, 11.738], [1.762, 5.583, 16.196], [5.452, 5.758, 6.77], [8.605, 9.887, 11.54], [3.242, 7.932, 5.978], [4.287, 6.706, 6.163], [5.47, 5.049, 10.876], [4.372, 2.923, 6.172], [5.309, 5.519, 8.376], [1.368, 5.055, 13.276], [6.689, 6.208, 12.829], [8.692, 5.056, 19.94], [11.238, 9.577, 16.15], [3.531, 3.82, 21.568], [5.282, 5.234, 22.054], [5.169, 6.321, 18.073], [10.317, 3.861, 19.529], [5.281, 10.481, 22.068], [7.036, 6.346, 21.774], [7.078, 3.786, 19.447], [10.53, 3.816, 21.572], [1.781, 5.231, 22.054], [3.527, 8.927, 19.395], [4.165, 10.024, 17.626], [3.531, 1.094, 21.772], [10.619, 8.889, 19.394], [5.28, 9.107, 23.539], [3.452, 1.483, 16.181], [8.777, 3.858, 23.527], [5.473, 1.11, 18.474], [5.241, 10.248, 19.96], [10.532, 2.565, 23.156], [3.531, 9.068, 21.584], [5.278, 3.862, 23.525], [1.782, 10.479, 22.068], [1.597, 0.885, 16.18], [8.457, 8.663, 12.703], [8.706, 2.544, 19.794], [1.798, 6.231, 18.162], [5.393, 7.721, 19.586], [8.783, 5.232, 22.057], [1.781, 6.666, 23.585], [6.827, 5.096, 17.862], [5.282, 1.423, 23.584], [7.028, 3.821, 21.57], [7.029, 9.069, 21.584], [1.608, 7.524, 19.731], [7.119, 2.337, 17.897], [1.782, 1.422, 23.586], [1.784, 3.86, 23.525], [5.518, 1.062, 16.254], [3.532, 7.813, 23.163], [5.223, 5.058, 19.872], [8.787, 6.665, 23.588], [10.531, 1.088, 21.776], [7.034, 1.094, 21.774], [8.822, 7.782, 19.024], [3.452, 7.484, 17.94], [9.194, 1.562, 16.249], [1.844, 10.091, 19.824], [10.533, 6.344, 21.77], [10.53, 9.065, 21.583], [5.281, 6.667, 23.583], [8.954, 1.17, 18.289], [8.78, 10.479, 22.07], [7.032, 2.57, 23.155], [7.422, 9.704, 15.045], [3.706, 3.679, 19.484], [8.815, 10.235, 19.932], [3.541, 4.95, 17.95], [3.532, 2.57, 23.153], [11.275, 7.929, 17.301], [3.53, 6.346, 21.769], [4.582, 5.758, 15.739], [10.209, 10.114, 17.765], [7.148, 8.798, 19.434], [8.782, 1.42, 23.589], [10.533, 7.812, 23.163], [1.782, 9.107, 23.539], [7.033, 7.815, 23.165], [7.066, 10.225, 17.966], [8.777, 9.106, 23.541], [8.666, 4.279, 15.637], [6.52, 7.747, 17.275], [9.972, 9.129, 14.686], [8.755, 5.1, 13.596], [3.682, 2.149, 18.14], [4.581, 6.931, 13.667], [10.46, 5.076, 17.896], [5.434, 2.557, 19.869], [1.793, 4.676, 19.83], [5.833, 9.424, 16.297], [10.824, 3.245, 16.191], [1.025, 2.623, 11.642], [4.782, 8.647, 14.865], [7.331, 2.311, 15.468], [3.027, 3.369, 15.74], [4.19, 7.282, 10.055], [1.8, 4.389, 11.861], [7.413, 2.652, 10.49], [3.488, 10.112, 12.048], [2.001, 9.524, 14.171], [0.674, 8.497, 12.619], [8.578, 6.308, 17.141]]}, "notes_on_the_results": {"known_limit": "Where our DFT code holds a lanthanide's 4f shell in the core, it uses pslibrary's PAW files with an added f projector. That projector was set by agreement with VASP, so a repeat in VASP isn't wholly independent. "}, "run_times": ["melt and quench of 2 cells with the learned potential PET-MAD, 64 runs (165 atoms): 2,199 to 6,314 s each on 4 vCPUs (AMD EPYC, Intel Xeon).", "r²SCAN relaxation in our DFT code, 126 runs (165 atoms): 157 to 1,215 s each on 16 vCPUs (AMD EPYC, Intel Xeon).", "HSE06 single point in our DFT code, 4 runs (165 atoms): 413 to 1,012 s each on 16 vCPUs (AMD EPYC, Intel Xeon)."]}